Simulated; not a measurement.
{"material": "amorphous Zn₆₄Sn₃₆ oxide", "nominal_atomic_percent": {"O": 57.63, "Sn": 15.25, "Zn": 27.12}, "how_its_cells_were_made": "The learned potential PET-MAD-S 1.6 cooled 6 melts of about 99 atoms (starting temperature 3300 to 3800 K) at 72 to 84 K/ps, with its pressure corrected to DFT's, to 45% of their starting temperature, and then to 300 K in a few ps. VASP, in r²SCAN+rVV10 without spin, then relaxed each glass's atoms and volume at 0 K. Springs kept the hot anions from pairing. So fast a quench leaves more disorder than a real glass has, and the composition may really crystallise or unmix.", "cell": "Number 1 of 6. One cell's values scatter about the glass's.", "atoms_in_the_cell": {"O": 57, "Sn": 15, "Zn": 27}, "structure": {"method": "A learned potential's quench, last relaxed in r²SCAN+rVV10 by our DFT code.", "cubic_cell_side_angstrom": 10.619, "positions_angstrom": {"O": [[9.6, 8.57, 0.59], [10.29, 5.73, 1.26], [0.97, 0.64, 1.41], [7.8, 6.36, 0.38], [10.47, 5.37, 6.18], [10.18, 2.37, 6.88], [4.04, 7.94, 1.37], [0.47, 6.22, 3.63], [4.97, 3.66, 9.98], [4.61, 4.34, 7.23], [9.6, 0.41, 5.16], [5.37, 5.61, 1.71], [0.5, 3.02, 3.6], [1.43, 8.38, 1.63], [5.2, 4.95, 4.59], [7.47, 5.14, 6.06], [9.01, 0.83, 2.12], [6.48, 8.97, 1.49], [8.77, 7.75, 8.39], [6.5, 2.41, 5.7], [6.2, 2.6, 2.82], [7.9, 3.17, 0.39], [7.75, 5.24, 3.0], [7.62, 8.0, 5.8], [2.52, 5.9, 1.39], [2.2, 4.51, 8.92], [8.61, 2.82, 4.52], [2.75, 9.57, 10.27], [3.88, 6.75, 9.48], [3.89, 2.14, 4.72], [2.4, 1.68, 9.38], [10.32, 2.38, 9.63], [2.54, 5.55, 6.16], [5.06, 7.49, 6.79], [5.27, 10.03, 9.49], [4.21, 10.18, 2.78], [4.41, 1.36, 0.98], [2.17, 7.89, 6.94], [2.88, 4.73, 3.6], [7.55, 10.56, 7.28], [8.47, 7.79, 3.09], [10.57, 10.19, 8.89], [0.84, 7.45, 9.52], [4.74, 1.51, 7.94], [2.8, 7.71, 4.21], [7.28, 10.29, 4.14], [4.9, 9.97, 5.68], [2.31, 2.9, 6.72], [7.56, 2.55, 8.06], [9.85, 5.05, 9.15], [2.02, 0.1, 7.25], [7.97, 0.28, 10.11], [10.44, 9.34, 3.42], [10.29, 8.11, 5.95], [1.83, 0.37, 4.06], [5.59, 7.42, 3.69], [1.52, 3.38, 1.02]], "Sn": [[10.32, 7.62, 2.31], [8.88, 9.14, 4.72], [6.93, 3.97, 4.28], [1.21, 4.64, 2.45], [6.87, 6.98, 2.1], [9.53, 6.85, 9.98], [3.63, 3.11, 8.56], [1.21, 6.89, 5.4], [0.11, 0.87, 3.24], [8.34, 1.6, 6.3], [3.9, 6.44, 2.88], [0.72, 1.34, 8.22], [2.5, 7.51, 0.07], [4.67, 9.79, 0.77], [3.59, 4.02, 5.39]], "Zn": [[3.66, 6.4, 7.64], [10.22, 3.73, 5.16], [5.96, 2.83, 0.81], [8.69, 3.54, 9.16], [8.86, 6.64, 6.68], [8.51, 4.69, 1.32], [2.38, 9.39, 3.08], [6.47, 3.9, 7.23], [6.47, 0.89, 8.89], [5.63, 9.39, 3.85], [0.76, 8.79, 7.81], [6.15, 6.58, 5.5], [0.69, 9.79, 0.19], [8.63, 9.66, 8.73], [3.51, 10.59, 8.68], [9.18, 1.6, 0.34], [7.57, 1.32, 3.28], [3.62, 8.61, 5.92], [5.07, 1.19, 6.04], [4.41, 1.52, 2.97], [0.72, 4.09, 10.09], [1.1, 4.59, 7.39], [6.3, 9.05, 6.84], [8.13, 9.8, 1.1], [2.33, 1.17, 5.66], [4.69, 5.45, 10.55], [2.44, 1.7, 0.76]]}}, "density": {"method": "The volume that VASP's r²SCAN+rVV10 gave after the learned potential's quench.", "known_error": "It was 4% from the measured density (root mean square) in 45 oxide glasses and dense films.", "g_per_cm3": 6.18}, "thermal_conductivity": {"method": "Calculated by the harmonic theory of Allen and Feldman, in r²SCAN+rVV10 without spin, by our plane-wave PAW DFT code. That relaxed the cell's atoms again at its volume, to 0.003 eV/Å, and found its force constants by perturbation theory, at 500 eV and Γ. They were interpolated to 4×4×4 wavevectors, with the long-ranged forces of the Born charges. A mode's diffusivity sums its couplings to the others by the heat flux, and we gave that sum's delta function a Gaussian's standard deviation of 1 meV, which is four spacings of the lower half of the modes. The modes have Bose–Einstein statistics, and the structure is frozen at every temperature. Anharmonicity, the long free paths of sound waves, any electrons' heat and a film's interfaces are left out.", "known_error": "It usually reads low, and it failed its check on films. For about 55 bulk oxide glasses at room temperature, it gave a median 0.8 of the measured value, and 0.65 to 1.1 for eight in ten. About a quarter of those were measured as diffusivities, which we multiplied by our own heat capacities. For 19 oxide and nitride films the median was 0.8 too, but that range was 0.5 to 1.6, and it predicted the changes between one laboratory's films no better than assuming none. In–Zn and In–Ga–Zn oxides read 0.45 to 0.75, and no oxide of Hf or Zr could be checked. Other temperatures are nearly unchecked, and the cold values can be much lower still, as Si₃N₄'s was at 100 K.", "at_300_k_w_per_m_k": 0.825, "along_x_y_and_z_at_300_k_w_per_m_k": [0.852, 0.851, 0.772], "by_temperature_w_per_m_k": {"100 K": 0.452, "150 K": 0.602, "200 K": 0.706, "250 K": 0.777, "300 K": 0.825, "400 K": 0.884, "500 K": 0.915, "600 K": 0.934}}, "dielectric_response": {"method": "Perturbation theory in r²SCAN+rVV10 by our DFT code, on a shifted 2×2×2 mesh, with the ions' part from the harmonic modes at Γ. One soft mode can dominate that part in a cell.", "known_error": "These weren't themselves checked against measurements. In 356 oxide cells both constants were a median 2% above those of a method in VASP, whose static constant erred by about 25% against measured oxides. That one was 1.6 to 1.8 times too high for five of nine films with much La or Zr, and only 0.4 to 0.6 of the four highest measured constants, those of Nb₂O₅, SrTa₂O₆, LaLuO₃ and a bismuth borate.", "electronic_dielectric_constant": 4.31, "static_dielectric_constant": 16.6, "mean_born_charges_e": {"O": -2.08, "Sn": 4.03, "Zn": 2.15}}, "run_times": ["r²SCAN+rVV10 relaxation, perturbation theory with a field and Allen–Feldman sums in our DFT code (99 atoms): 694 s on 16 vCPUs (AMD EPYC)."]}